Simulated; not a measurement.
{"formula": "WMoB2", "space_group": "Amm2", "property": "relaxed structure and formation energy", "method": {"name": "r²SCAN", "program": "our DFT code", "known_error": "On alloys and other crystals with few anions or none in our tests, it missed measured formation enthalpies by 0.05 eV per atom and volumes by 1.5% on average. Its competing phases and elements may have used any of our builds. Put on one zero, their energies agreed within 0.13 meV per atom in nine of ten, but about one magnetic run in fifty ended in another state."}, "notes": ["A learned potential took the relaxation's first steps, and DFT finished it. No distortion of lower symmetry was looked for, except any that an order of spins or orbitals brings, so the crystal may be unstable against one.", "The values with spin–orbit coupling rest on a further run, with no atom moved. All the others leave it out. In our tests on six compounds, our DFT code and VASP differed by 0.01 eV per atom on average in the coupling's effect on the formation energy.", "The hull is built from a list of measured and predicted phases of these elements, in the same method. Most of those were relaxed by a learned potential and then loosely by DFT, which in a few left the potential's cell as it was.", "In our tests the cohesive energies of 22 transition metals missed by 0.4 eV per atom on average, and a compound carries its elements' errors in proportion.", "The states at the Fermi level are averaged over about 0.1 eV.", "A label such as B1 counts that element's sites, in the structure's order.", "The formation energy is relative to bcc W, bcc Mo and α-rhombohedral B."], "values": {"formation_energy_eV_per_atom": -0.445, "energy_above_hull_meV_per_atom": 13, "cohesive_energy_eV_per_atom": 6.94, "band_gap_eV": 0.0, "states_at_fermi_level_per_eV_per_atom": 0.4, "unenhanced_sommerfeld_coefficient_mJ_per_K2_per_mol_of_atoms": 0.95, "density_g_per_cm3": 12.13, "volume_Å3_per_atom": 10.32, "magnetic_order": "none", "formation_energy_with_spin_orbit_eV_per_atom": -0.432, "band_gap_with_spin_orbit_eV": 0.0, "states_at_fermi_level_with_spin_orbit_per_eV_per_atom": 0.4, "dimensions_of_bonding": 3, "is_polar": true, "nearest_neighbours_Å": {"B–B": 1.85, "Mo–B": 2.32, "W–B": 2.32}, "neighbours": {"W": "7 B (4 at 2.32, 2 at 2.34 and 1 at 2.51 Å), 6 Mo (4 at 2.84 and 2 at 2.90 Å) and 4 W (2 at 3.09 and 2 at 3.15 Å)", "Mo": "7 B (4 at 2.32, 2 at 2.35 and 1 at 2.49 Å), 6 W (4 at 2.84 and 2 at 2.90 Å) and 4 Mo (2 at 3.09 and 2 at 3.15 Å)", "B1": "2 B at 1.85 Å (113° apart), 4 Mo at 2.32 Å and 3 W (2 at 2.34 and 1 at 2.51 Å)", "B2": "2 B at 1.85 Å (113° apart), 4 W at 2.32 Å and 3 Mo (2 at 2.35 and 1 at 2.49 Å)"}, "lowest_mixture_of_other_formulas": [{"formula": "WMo3B4", "space_group": "Imm2", "share_of_atoms": 0.5, "formation_energy_eV_per_atom": -0.492, "structure_is_from": "OQMD"}, {"formula": "W3MoB4", "space_group": "Imm2", "share_of_atoms": 0.5, "formation_energy_eV_per_atom": -0.42, "structure_is_from": "OQMD"}], "energy_above_that_mixture_meV_per_atom": 11}, "structure": {"cell": {"a": 3.087, "b": 3.155, "c": 8.478}, "sites": [["W", "2a", 0, 0, 0], ["Mo", "2b", 0.5, 0, 0.2891], ["B", "2a", 0, 0, 0.7043], ["B", "2b", 0.5, 0, 0.5831]], "relaxed_in": "r²SCAN", "before_relaxation": {"source": "a calculated one, made by putting other elements into a structure from the Materials Project or the Crystallography Open Database and relaxing it with the learned potential PET-OMat", "space_group": "Amm2", "cell": {"a": 3.087, "b": 3.181, "c": 8.512}, "sites": [["W", "2a", 0, 0, 0], ["Mo", "2b", 0.5, 0, 0.2876], ["B", "2a", 0, 0, 0.7045], ["B", "2b", 0.5, 0, 0.5822]]}}, "notes_on_the_results": {"notes": ["The crystal lies 13 meV per atom above another structure of this formula, one from OQMD in space group I4_1md. That structure has a formation energy of −0.458 eV per atom and 10.3 Å³ per atom, and is listed with 8 atoms in its primitive cell. On its own mesh of k-points, that structure's gap is zero in r²SCAN.", "No lower state came from starting with parallel or opposed spins."]}, "run_times": {"relaxation_and_ground_state": ["The learned potential PET-MAD, first guess at the structure, which DFT may not use (4 atoms): 9 s on 4 vCPUs (Intel Xeon).", "Our DFT code, r²SCAN single point, 11 runs: from 5 s (4 atoms, 972 k-points, light settings) to 30 s (8 atoms, 486 k-points, spin-polarised, light settings) on 4 vCPUs, summing to 2.4 min.", "Our DFT code, r²SCAN relaxation, 2 runs (4 atoms): 13 s (864 k-points, 7 steps) and 53 s (5,400 k-points, 5 steps) on 4 vCPUs (Intel Xeon 6975P-C).", "Our DFT code, r²SCAN single point with band energies (4 atoms, 1,080 k-points, bands at 775 k-points): 28 s on 4 vCPUs (Intel Xeon Platinum 8488C).", "Our DFT code, r²SCAN single point with density of states (4 atoms, 4,000 k-points): 23 s on 4 vCPUs (Intel Xeon).", "Our DFT code, r²SCAN+SOC single point with density of states (4 atoms, 4,000 k-points): 45 s on 4 vCPUs (AMD EPYC 9R45).", "Together these used 21 vCPU-minutes."]}}